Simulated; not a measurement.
{"formula": "La2ZnTiO6", "space_group": "P2_1/c", "property": "surface energy and band edges", "of": {"face": "(1 0 -1)", "termination": "O, with O at 0.11 Å and O at 0.77 Å beneath it as cut"}, "method": {"name": "r²SCAN on a slab, with HSE06 for the band edges that are marked so", "program": "dft", "known_error": "In our tests on ten faces, ionisation energies were on average 0.4 eV off in HSE06 and 0.8 in r²SCAN, and up to 1.1 and 1.7 too low (MgO), and seven faces' affinities 0.3 and 0.4 eV off on average, and up to 0.9 and 1.2; the surface energy is untested."}, "notes": ["The cut breaks 13.5 La–O (2.40 to 2.67 Å), 4.5 Ti–O (1.96 Å) and 4.5 Zn–O (2.10 Å) bonds per nm², for the two new faces together.", "The slab is bare and stoichiometric. A learned potential (PET-OMat) chose its cut and starting positions, from which r²SCAN relaxed it, with its middle held. A reconstruction may have been missed.", "The remaining notes are on the crystal's structure and ground state.", "In a wide-gap oxide of Ti, V, Nb, Ta, Mo or W, the gap in r²SCAN is typically 0 to 15% below the measured edge of absorption, by our tests."], "structure": {"cell": {"a": 5.568, "b": 5.629, "c": 9.651, "beta": 125.17}, "sites": [["La", "4e", 0.2572, 0.0387, 0.7492], ["Zn", "2a", 0, 0, 0], ["Ti", "2d", 0.5, 0, 0.5], ["O", "4e", 0.1773, 0.0205, 0.2588], ["O", "4e", 0.2628, 0.7023, 0.0421], ["O", "4e", 0.3433, 0.2192, 0.0446]], "relaxed_in": "r²SCAN", "starting_structure": "a measured one from the Crystallography Open Database", "slab": {"atoms": 60, "thickness_A": 16.7, "surface_cell": {"a": 5.63, "b": 7.89, "gamma": 90.0}}}, "values": {"surface_energy_J_per_m2": 1.22, "ionisation_energy_eV": 5.85, "electron_affinity_eV": 2.49, "ionisation_energy_hse06_eV": 6.6, "electron_affinity_hse06_eV": 1.91, "gap_at_face_eV": 3.36, "tensile_surface_stress_averaged_over_directions_N_per_m": 2.4, "outer_atoms_move_out_from_slab_middle_A": {"O": -0.28}}, "ground_state": {"method": "r²SCAN", "program": "dft", "energy_above_hull_meV_per_atom": 0, "magnetic_order": "none"}, "run_times": {"this_property": ["The learned potential PET-OMat, first guess at the structure, which DFT may not use (20 atoms): 14 s on 4 vCPUs (AMD EPYC).", "The learned potential PET-OMat, screening and relaxations of candidate slabs, 4 runs (at most 128 atoms): from 68 s (1 face) to 10 min (14 faces) on 16 vCPUs, summing to 15 min.", "r²SCAN relaxation in a fixed cell, 8 runs (9 k-points, cell with vacuum): from 27 s (40 atoms, 8 steps) to 63 s (60 atoms, 7 steps) on 16 vCPUs (AMD EPYC), summing to 5.6 min.", "r²SCAN single point, 8 runs (cell with vacuum): from 18 s (40 atoms, 12 k-points) to 49 s (60 atoms, 16 k-points) on 16 vCPUs (AMD EPYC), summing to 4.0 min.", "r²SCAN single point, 7 runs: from 20 s (20 atoms, 60 k-points) to 39 s (40 atoms, 6 k-points, cell with vacuum) on 4 vCPUs (AMD EPYC), summing to 3.7 min.", "r²SCAN single point with band energies, 4 runs (60 atoms, cell with vacuum): from 81 s (12 k-points, bands at 22 k-points) to 1.7 min (16 k-points, bands at 28 k-points) on 16 vCPUs (AMD EPYC), summing to 5.9 min.", "r²SCAN single point with band energies, 2 runs (20 atoms, bands at 1 k-point): 11 s (24 k-points) and 11 s (36 k-points) on 4 vCPUs (AMD EPYC).", "HSE06 single point with band energies (20 atoms, 24 k-points, bands at 5 k-points): 29 s on 16 vCPUs (AMD EPYC).", "HSE06 single point, 4 runs (40 atoms, cell with vacuum): from 10 min (9 k-points) to 14 min (6 k-points) on 16 vCPUs (AMD EPYC), summing to 49 min.", "Together these used 22 vCPU-hours.", "These runs were for 4 cuts of its faces together."]}}